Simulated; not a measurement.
{"formula": "In2Se3", "space_group": "Cc", "property": "refractive index and optical absorption", "method": {"name": "r²SCAN+rVV10 by independent particles, moved to HSE06's gap, without excitons, local fields, phonons or spin–orbit coupling", "program": "dft", "known_error": "In our tests on 54 crystals with direct gaps over 1.2 eV, it missed the refractive index measured below the gap by 3% on average, while Abbe numbers were about a quarter too high, and absorption near the edge was often only half the measured."}, "notes": ["The onsets share the error of HSE06's gap. In our tests on 150 semiconductors to which it gave 1 to 4 eV, HSE06 missed the measured gap by 0.3 eV on average, and was up to about 1 eV too narrow in ionic ones."], "caution": "Some of these results are doubtful; see the notes after them.", "values": {"refractive_index_at_long_wavelengths": 2.64, "electronic_permittivity": 6.98, "refractive_index_at_589_nm": 2.95, "refractive_index_at_589_nm_by_polarisation": {"at 6° from c": 2.89, "along b": 2.94, "nearly perpendicular to the bc plane": 3.04}, "birefringence_at_long_wavelengths": 0.024, "birefringence_at_589_nm": 0.148, "abbe_number": null, "onset_of_direct_absorption_at_1_per_μm_eV": 1.64, "onset_above_band_gap_eV": 0.15, "onset_of_direct_absorption_at_10_per_μm_eV": 2.7, "direct_absorption_at_589_nm_per_μm": 3.9, "efficiency_of_an_ideal_solar_cell_0.5_μm_thick_by_direct_absorption_percent": 27.4}, "measured": ["Measured on In2Se3 (phase not stated): electronic permittivity 9.53."], "structure": {"cell": {"a": 7.093, "b": 12.275, "c": 7.077, "beta": 109.23}, "sites": [["In", "4a", 0, 0.0847, 0], ["In", "4a", 0.0281, 0.2558, 0.5036], ["Se", "4a", 0.1249, 0.4243, 0.3517], ["Se", "4a", 0.138, 0.2669, 0.8956], ["Se", "4a", 0.1781, 0.0801, 0.3912]], "relaxed_in": "r²SCAN+rVV10", "starting_structure": "a calculated one from the Alexandria database"}, "ground_state": {"method": "r²SCAN+rVV10", "program": "dft", "energy_above_hull_meV_per_atom": 9, "magnetic_order": "none"}, "notes_on_the_results": {"notes": ["Every transition is moved up by 0.48 eV, which makes the least direct gap 1.48 eV, as in HSE06. That is also its band gap.", "The transition across r²SCAN+rVV10's least direct gap, at Γ, is allowed: its Kane energy 2|p|²/m is 2.05 eV, as a mean over polarisations.", "Some polarisation reaches 1 per μm at 1.51 eV, and at 2.06 eV all of them do, a spread of 0.55 eV. The first polarisation lies along c and the last nearly perpendicular to the bc plane, 88° apart.", "Up to 8 eV, the mean ε₂, smoothed, has a peak of 11 at 5.8 eV.", "Light of 589 nm lies above the direct gap, so the index there is the real part of a complex one, which we haven't tested and which can change fast with the wavelength. The mean index rises by 0.1547 from 656 to 486 nm, for an Abbe number of 12.6, which doesn't count, since the crystal absorbs at or near those wavelengths.", "Sunlight (AM1.5G) offers 29.6 mA/cm² above the band gap of 1.48 eV, of which a film 500 nm thick on a mirror, with no reflection at its front, absorbs 25.2. With only the radiative loss of a perfect absorber with that gap, a film's efficiency would be 27.4%.", "The remaining notes are on the crystal's structure and ground state.", "The crystal lies 9 meV per atom above another structure of this formula, one built by analogy with a form of In₂S₃, in space group I4_1/amd.", "At its size, the gap in r²SCAN+rVV10 is typically 20 to 40% too narrow, by our tests, and can be under half the real one."]}, "run_times": {"this_property": ["HSE06 single point (10 atoms, 4×4×4 k-mesh): 27 s on 16 vCPUs (AMD EPYC).", "r²SCAN+rVV10 single point with independent-particle optics, 2 runs (10 atoms, 4×4×4 k-mesh): 40 s (1 k-point for the optics, 17 empty bands) and 11 min (52 empty bands) on 4 vCPUs (AMD EPYC).", "Together these used 55 vCPU-minutes."]}}